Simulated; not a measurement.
{"formula": "SrCa3Sn2", "space_group": "Pmc2_1", "property": "Bader charges", "method": {"name": "r²SCAN, with Bader's analysis of the density", "program": "our DFT code", "known_error": "In our tests on over 100 crystals, our DFT code's and VASP's mean charges of an element differed by 0.01 e in the median, and by about 0.3 e at most, in perchlorates, where our DFT code's match a calculation with all the electrons."}, "notes": ["Sites are numbered by element in the order of the structure's list, and are given only where an element's atoms differ by 0.05 e or more.", "A Bader charge is not an oxidation state: in a salt it's usually smaller, and in an alloy it also counts how the atoms share the space.", "Our own script averages the atoms' charges, and gives any maximum of the density on a bond between two like atoms of a non-metal or metalloid to those atoms.", "The values leave out spin–orbit coupling."], "values": {"mean_charges_e": {"Sr": 1.32, "Ca": 1.32, "Sn": -2.64}, "charges_of_unlike_sites_e": {"Ca1": 1.3, "Ca2": 1.29, "Ca3": 1.36}, "mean_basin_volumes_Å3": {"Sr": 23.3, "Ca": 17.3, "Sn": 63.0}}, "structure": {"cell": {"a": 5.112, "b": 9.569, "c": 8.234}, "sites": [["Sr", "2a", 0, 0.0662, 0], ["Ca", "2a", 0, 0.3252, 0.3697], ["Ca", "2b", 0.5, 0.1828, 0.6722], ["Ca", "2b", 0.5, 0.4293, 0.0441], ["Sn", "2a", 0, 0.3606, 0.7614], ["Sn", "2b", 0.5, 0.144, 0.2793]], "relaxed_in": "r²SCAN", "starting_structure": "a calculated one from the Alexandria database"}, "ground_state": {"method": "r²SCAN", "program": "our DFT code", "energy_above_hull_meV_per_atom": 6, "magnetic_order": "none"}, "notes_on_the_results": {"notes": ["The remaining notes are on the crystal's structure and ground state.", "At its size, the gap in r²SCAN is typically 20 to 40% too narrow, by our tests, and can be under half the real one."]}, "run_times": {"this_property": ["Our DFT code, r²SCAN single point with Bader charges (12 atoms, 108 k-points): 46 s on 4 vCPUs (AMD EPYC)."]}}